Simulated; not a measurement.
{"formula": "YbOCl", "space_group": "R-3m", "property": "Bader charges", "method": {"name": "r²SCAN+rVV10, with Bader's analysis of the density", "program": "our DFT code", "known_error": "In our tests on over 100 crystals, our DFT code's and VASP's mean charges of an element differed by 0.01 e in the median, and by about 0.3 e at most, in perchlorates, where our DFT code's match a calculation with all the electrons."}, "notes": ["A Bader charge is not an oxidation state: in a salt it's usually smaller, and in an alloy it also counts how the atoms share the space.", "Our own script averages the atoms' charges, and gives any maximum of the density on a bond between two like atoms of a non-metal or metalloid to those atoms.", "The values leave out spin–orbit coupling.", "The remaining notes are on the crystal's structure and ground state.", "r²SCAN binds trivalent Yb too weakly, by about 0.6 eV for each Yb atom beyond its usual error, and divalent YbCl₂ by 0.4, in our tests against measurement. It also puts Yb's filled 4f levels too high, which narrows the gap of a compound of divalent Yb or closes it.", "Beside the open 4f shell of trivalent Ce, Eu or Yb, the gap in r²SCAN+rVV10 usually opens at the 4f levels, and was 4 to 8 times too narrow in our tests on five oxides.", "r²SCAN+rVV10 can choose the wrong magnetic order, or give one to a crystal that really has none."], "caution": "The crystal's structure or ground state is in some doubt; see the notes after the results.", "values": {"mean_charges_e": {"Yb": 2.11, "O": -1.38, "Cl": -0.73}, "mean_basin_volumes_Å3": {"Yb": 12.6, "O": 13.3, "Cl": 28.9}}, "structure": {"cell": {"a": 3.71, "c": 27.546}, "sites": [["Yb", "6c", 0, 0, 0.1157], ["O", "6c", 0, 0, 0.1968], ["Cl", "6c", 0, 0, 0.3872]], "relaxed_in": "r²SCAN+rVV10", "starting_structure": "a calculated one from the Materials Project"}, "ground_state": {"method": "r²SCAN+rVV10", "program": "our DFT code", "energy_above_hull_meV_per_atom": 0, "magnetic_order": "ferromagnetic", "kind_of_order_is_decided_in_this_method": false}, "notes_on_the_results": {"notes": ["The remaining notes are on the crystal's structure and ground state.", "Only estimates put some other structures of this formula higher, so one may still be lower. They rest partly on a stored DFT result in our DFT code's r²SCAN, shifted by a fit to the scale of our DFT code's r²SCAN+rVV10, and partly on a structure that a learned potential relaxed, and DFT didn't.", "The magnetic order is undecided, since the lowest states are too close to rank with confidence.", "The gap depends on the order: in r²SCAN+rVV10 and on the same k-points, another state, with opposed spins and no net moment, has a gap that is 0.08 eV wider."]}, "run_times": {"this_property": ["Our DFT code, r²SCAN+rVV10 single point with Bader charges (6 atoms, 400 k-points, spin-polarised): 70 s on 4 vCPUs (AMD EPYC)."]}}